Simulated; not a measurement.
{"formula": "PoCl", "space_group": "C2/m", "property": "effective masses", "method": {"name": "r²SCAN+rVV10 without spin–orbit coupling or phonons, as the bare bands' conductivity masses, averaged over each edge's carriers at 300 K", "program": "The DFT code and BoltzTraP2 26.3.1", "known_error": "Without spin–orbit coupling, masses in compounds of Tl, Pb, Bi, Po or At can be far off, and in our tests on two lead chalcogenides were about four times the measured ones or more."}, "notes": ["A carrier's mass is the harmonic mean over directions.", "The distance to the next band is the least at one k-point, among the states within 0.1 eV of the edge.", "Spin–orbit coupling on its heavy atoms can change the masses markedly.", "Coordinates of k are in the reciprocal axes of the conventional cell.", "The remaining notes are on the crystal's structure and ground state.", "Nearly all the compounds of Po from which the hull is built are copies of like elements' compounds, so a missing competing phase is likelier than usual.", "The ground state's two gaps alone don't show whether spin–orbit coupling has inverted the bands.", "Without spin–orbit coupling, the gap in r²SCAN+rVV10 of a compound of Pb, Bi or Po can be far wider than the real one, as it is in PbTe and Bi₂Te₃."], "caution": "Some of these results are doubtful; see the notes after them.", "values": {"electron_mass_mₑ": 0.25, "electron_masses_by_direction_mₑ": {"along b": 0.11, "along a": 0.31, "normal to the ab plane": 5.0}, "electron_density_of_states_mass_mₑ": 0.63, "effective_density_of_conduction_states_at_300_K_per_cm3": 1.3e+19, "conduction_bottom_at": "zone-boundary point k = (1, 0, 0)", "distance_to_the_next_conduction_band_eV": 0.72, "hole_mass_mₑ": 1.2, "hole_masses_by_direction_mₑ": {"at 7° from the normal to the ab plane": 0.48, "along b": 2.8, "at 7° from a": 8.0}, "hole_density_of_states_mass_mₑ": 4.4, "effective_density_of_valence_states_at_300_K_per_cm3": 2.3e+20, "valence_top_at": "near k = (0.61, 0.14, 0.21)", "distance_to_the_next_valence_band_eV": 0.49}, "structure": {"cell": {"a": 13.65, "b": 4.249, "c": 10.244, "beta": 124.6}, "sites": [["Po", "4i", 0.0702, 0, 0.345], ["Po", "4i", 0.2994, 0, 0.7124], ["Cl", "4i", 0.1084, 0, 0.9453], ["Cl", "4i", 0.363, 0, 0.3198]], "relaxed_in": "r²SCAN+rVV10", "starting_structure": "a guess, made by putting other elements into another crystal's structure, with its cell estimated from like compounds, by learned potentials and a fit to DFT's volumes"}, "ground_state": {"method": "r²SCAN+rVV10", "program": "dft", "energy_above_hull_meV_per_atom": 19, "magnetic_order": "none"}, "notes_on_the_results": {"notes": ["Spin–orbit coupling may invert these bands, which would make these masses false."]}, "run_times": {"this_property": ["r²SCAN+rVV10 single point with band energies, 6 runs (8 atoms, 108 k-points): from 13 s (bands at 58 k-points) to 20 s (bands at 320 k-points) on 16 vCPUs (AMD EPYC), summing to 1.8 min.", "r²SCAN+rVV10 single point with band energies (8 atoms, 108 k-points, bands at 2 k-points): 59 s on 4 vCPUs (Intel Xeon).", "BoltzTraP2, band interpolation and Boltzmann transport (8 atoms, 2 bands, 713 irreducible k-points): 22 s on 4 vCPUs (AMD EPYC).", "Together these used 34 vCPU-minutes."]}}